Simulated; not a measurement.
{"formula": "V7S8", "space_group": "P-1", "property": "relaxed structure and formation energy", "method": {"name": "r²SCAN", "program": "dft", "known_error": "On magnetic metals in our tests, it missed measured formation enthalpies by 0.08 eV per atom and volumes by 2% on average. Its competing phases and elements may have used any of our builds. Put on one zero, their energies agreed within 0.13 meV per atom in nine of ten, but about one magnetic run in fifty ended in another state."}, "notes": ["A learned potential took the relaxation's first steps, and DFT finished it. No distortion of lower symmetry was looked for, except any that an order of spins or orbitals brings, so the crystal may be unstable against one.", "The hull is built from a list of measured and predicted phases of these elements, in the same method. Most of those were relaxed by a learned potential and then loosely by DFT, which in a few left the potential's cell as it was.", "In our tests the cohesive energies of 22 transition metals missed by 0.4 eV per atom on average, and a compound carries its elements' errors in proportion.", "A label such as V1 counts that element's sites, in the structure's order.", "The formation energy is relative to bcc V and orthorhombic S₈.", "A non-collinear magnetic order, of which none was calculated, may be lower.", "r²SCAN can give a metal moments that are too large, or that the real one lacks, and can choose the wrong order.", "r²SCAN's large moments on V made several metals' volumes over 5% too large in our tests."], "caution": "Some of these results are doubtful; see the notes after them.", "values": {"formation_energy_eV_per_atom": -1.303, "energy_above_hull_meV_per_atom": 8, "cohesive_energy_eV_per_atom": 5.06, "band_gap_eV": 0.0, "states_at_fermi_level_per_eV_per_atom": 0.08, "unenhanced_sommerfeld_coefficient_mJ_per_K2_per_mol_of_atoms": 0.18, "density_g_per_cm3": 4.18, "volume_Å3_per_atom": 16.24, "magnetic_order": "ferrimagnetic", "kind_of_order_is_decided_in_this_method": false, "net_moment_μB_per_formula_unit": 2.99, "dimensions_of_bonding": 3, "is_polar": false, "nearest_neighbours_Å": {"V–S": 2.41}, "neighbours": {"V1, V2 and V3": "6 S at 2.45 to 2.52 Å and 2 V at 2.87 to 2.96 Å [VS₆ octahedron]", "V4": "6 S at 2.42 to 2.57 Å and 3 V (1 at 2.87, 1 at 2.89 and 1 at 3.20 Å) [VS₆ octahedron, angles 84 to 97°]", "V5": "6 S at 2.41 to 2.54 Å and 1 V at 2.96 Å [VS₆ octahedron, angles 87 to 94°]", "S1": "6 V at 2.50 to 2.57 Å", "S2": "5 V (1 at 2.41, 2 at 2.42 and 2 at 2.45 Å)", "S3 and S4": "5 V at 2.45 to 2.49 Å"}, "lowest_mixture_of_other_formulas": [{"formula": "VS", "space_group": "P6_3/mmc", "share_of_atoms": 0.533, "formation_energy_eV_per_atom": -1.319, "structure_is_from": "the Materials Project"}, {"formula": "V3S4", "space_group": "C2/m", "share_of_atoms": 0.467, "formation_energy_eV_per_atom": -1.304, "structure_is_from": "the Materials Project"}], "energy_above_that_mixture_meV_per_atom": 8}, "measured": ["Measured on V7S8 (eliopoulosite, P3221): density 4.545 g/cm³ (single crystal, natural, about 6% Ni, Fe, Co, Mo for V, X-ray density).", "Measured on V7S8 (eliopoulosite, P3221): density 4.545 g/cm³ (single crystal, from X-ray cell and empirical formula with minor Ni, Fe, Co, Mo, X-ray density)."], "structure": {"cell": {"a": 6.925, "b": 7.015, "c": 6.731, "alpha": 58.68, "beta": 75.11, "gamma": 60.7}, "sites": [["V", "1a", 0, 0, 0], ["V", "1c", 0, 0.5, 0], ["V", "1d", 0.5, 0, 0], ["V", "2i", -0.0053, 0.7317, 0.498], ["V", "2i", 0.4914, 0.259, 0.4848], ["S", "2i", 0.1669, 0.0392, 0.2588], ["S", "2i", 0.1694, 0.549, 0.2385], ["S", "2i", 0.334, 0.9603, 0.7484], ["S", "2i", 0.3326, 0.4561, 0.7438]], "relaxed_in": "r²SCAN", "before_relaxation": {"source": "a calculated one from the Alexandria database", "space_group": "P-1", "cell": {"a": 6.523, "b": 6.587, "c": 6.731, "alpha": 61.17, "beta": 75.82, "gamma": 60.46}, "sites": [["V", "1a", 0, 0, 0], ["V", "1c", 0, 0.5, 0], ["V", "1d", 0.5, 0, 0], ["V", "2i", 0.0119, 0.6931, 0.5046], ["V", "2i", 0.4693, 0.2965, 0.4913], ["S", "2i", 0.1683, 0.0305, 0.2691], ["S", "2i", 0.1814, 0.5481, 0.2261], ["S", "2i", 0.3319, 0.9694, 0.7336], ["S", "2i", 0.3336, 0.4593, 0.7589]]}}, "notes_on_the_results": {"notes": ["The states at the Fermi level are averaged over about 0.1 eV. Its bands overlap so little that this average may be what gives it most of them, so they and the Sommerfeld coefficient are only rough.", "Through their 6 S, V1 to V3 each share faces with 2 V, edges with 4 V, and corners with 12 V (V–S–V 128 to 134°). Through its 6 S, V4 shares faces with 2 V, edges with 6 V, and corners with 8 V (V–S–V 128 to 134°). Through its 6 S, V5 shares a face with 1 V, edges with 6 V, and corners with 10 V (V–S–V 130 to 134°).", "Another structure of this formula, one from the Materials Project in space group C2/m, lies 6 meV per atom above the crystal.", "The magnetic order is undecided, since the lowest states are too close to rank with confidence.", "In its magnetic order, a distortion shifts atoms by up to 0.04 Å, which is averaged out in the structure that is given. Before that averaging, half of V5 has 6 S at 2.41 to 2.56 Å and half has 6 S at 2.41 to 2.52 Å; V2 has 6 S at 2.45 to 2.53 Å; half of V4 has 6 S at 2.40 to 2.58 Å and half has 6 S at 2.43 to 2.56 Å.", "Any gap is under 0.05 eV, as the valence and conduction bands touch or nearly do.", "Its bands, in r²SCAN, touch or overlap only slightly, and that functional can close a real gap."]}, "run_times": {"relaxation_and_ground_state": ["The learned potential PET-OMat, first guess at the structure, which DFT may not use (15 atoms): 9 s on 4 vCPUs (AMD EPYC).", "r²SCAN single point, 5 runs (15 atoms, spin-polarised): from 39 s (4×4×4 k-mesh) to 6.0 min (6×6×6 k-mesh, light settings) on 16 vCPUs (AMD EPYC), summing to 22 min.", "r²SCAN relaxation, 9 runs (spin-polarised): from 19 s (15 atoms, 6×6×6 k-mesh, 2 steps) to 86 s (15 atoms, 6×6×6 k-mesh, 7 steps) on 16 vCPUs (AMD EPYC), summing to 8.7 min.", "r²SCAN single point, 39 runs: from 7 s (15 atoms, 192 k-points, spin-polarised, light settings) to 85 s (30 atoms, 180 k-points, spin-polarised) on 16 vCPUs (AMD EPYC), summing to 13 min.", "r²SCAN single point with band energies, 3 runs (15 atoms, 360 k-points, spin-polarised): from 42 s (bands at 7 k-points) to 2.2 min (bands at 504 k-points) on 16 vCPUs (AMD EPYC), summing to 3.6 min.", "Together these used 13 vCPU-hours."]}}